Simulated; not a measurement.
{"formula": "Cs3AtO4", "space_group": "Imm2", "property": "electric field gradients and quadrupole couplings", "method": {"name": "r²SCAN+rVV10", "program": "dft", "known_error": "In our tests on 74 crystals, 83 quadrupole couplings of various elements lay typically 10% from the measured ones, and within 25% four times in five, though small ones can be far off."}, "notes": ["The gradients are for atoms at rest. Vzz is the tensor's principal value of largest size. A coupling is the size of eQVzz/h, for the isotope's tabulated quadrupole moment Q (Stone, IAEA, INDC(NDS)-0833, 2021). A site's number counts its element's sites in the structure's order.", "Spin–orbit coupling is left out, which can move the gradients at and beside At. In our tests it moved some heavy elements' by next to nothing, and Bi's in Bi₂Se₃ by over half.", "We haven't compared a gradient at At with measurement, so the known error doesn't cover it.", "The remaining notes are on the crystal's structure and ground state.", "Nearly all the compounds of At from which the hull is built are copies of like elements' compounds, so a missing competing phase is likelier than usual.", "Spin–orbit coupling, left out unless a result names it, is strong in At. In our r²SCAN tests it raised four astatides' formation energies by 0.2 eV per At atom, lowered KAtF₄'s by as much, and narrowed the astatides' gaps by up to 0.9 eV.", "The gap in r²SCAN+rVV10 is typically 20 to 30% too narrow, by our tests.", "With spin–orbit coupling a gap in r²SCAN+rVV10 is usually too narrow, so it needn't be nearer the real one than the gap without."], "structure": {"cell": {"a": 6.486, "b": 9.969, "c": 6.239}, "sites": [["Cs", "2a", 0, 0, 0], ["Cs", "4d", 0, 0.2473, 0.4685], ["At", "2b", 0, 0.5, 0.9679], ["O", "4c", 0.2688, 0, 0.6655], ["O", "4d", 0, 0.2939, 0.9464]], "relaxed_in": "r²SCAN+rVV10", "starting_structure": "a guess, made by putting other elements into another crystal's structure, with its cell estimated from like compounds, by learned potentials and a fit to DFT's volumes"}, "values": {"sites": {"Cs1": {"Vzz_1e21_V_per_m2": -14.2, "asymmetry": 0.39, "isotope": "133Cs", "quadrupole_coupling_size_MHz": 1.18, "highest_NQR_line_MHz": 0.249}, "Cs2": {"Vzz_1e21_V_per_m2": 15.5, "asymmetry": 0.54, "isotope": "133Cs", "quadrupole_coupling_size_MHz": 1.28, "highest_NQR_line_MHz": 0.267}, "At": {"Vzz_1e21_V_per_m2": -64.3, "asymmetry": 0.06}, "O1": {"Vzz_1e21_V_per_m2": 14.4, "asymmetry": 0.34, "Vzz_axis": "towards a neighbouring At", "isotope": "17O", "quadrupole_coupling_size_MHz": 8.94, "highest_NQR_line_MHz": 2.63}, "O2": {"Vzz_1e21_V_per_m2": 5.66, "asymmetry": 0.59, "Vzz_axis": "at 13° to its shortest bond (to At)", "isotope": "17O", "quadrupole_coupling_size_MHz": 3.5, "highest_NQR_line_MHz": 0.992}}}, "ground_state": {"method": "r²SCAN+rVV10", "program": "dft", "energy_above_hull_meV_per_atom": 33, "magnetic_order": "none"}, "notes_on_the_results": {"notes": ["By Löwdin's projections, O1's p orbital along the axis of Vzz holds 1.36 electrons, and the two across it 1.78 each on average; O2's p orbital along the axis of Vzz holds 1.53 electrons, and the two across it 1.73 each on average. These counts move charge from anions to cations, so they compare only between sites with like neighbours, and to about 0.03 electron. In our tests such counts followed large changes of a gradient, but not always those of about 10%."]}, "run_times": {"this_property": ["r²SCAN+rVV10 single point with electric field gradients (8 atoms, 200 k-points): 45 s on 4 vCPUs (Intel Xeon).", "r²SCAN+rVV10 single point (8 atoms, 200 k-points): 48 s on 4 vCPUs (Intel Xeon).", "Together these used 6.2 vCPU-minutes."]}}